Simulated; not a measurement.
{"series": "The ions of Ru(acac)ₙ(CO)2, in the gas", "what_changes": "the number of acac ligands, n", "about": "These values are gathered from the members' own records, and the series may have further members that aren't given here. A pair of members is compared in the methods that have both. The methods disagree on it if two put it in opposite orders, each by more than any stated margin, and it's otherwise too close to tell if one is within that margin. Signs are counted likewise. A percentage is null where the mean size is within the margin. Agreement between methods doesn't show that they're right.", "quantities": [{"quantity": "the vertical ionisation energy, in eV", "methods_and_checks": ["Single points in PySCF, in a triple-zeta basis with diffuse functions (quadruple zeta for CCSD(T)), on ωB97X-D3(BJ) structures, with a shared spin–orbit shift and, unless the value is vertical, zero-point energy. A member may never have been made. The check that follows covers only the members that are marked as within it. On 24 measured vertical ionisation energies of transition metals' compounds (d⁰ and d¹⁰ halides and oxides, metallocenes and two carbonyls), ωB97M-V is off by a mean of 0.22 eV (2.3%), which passes the limit of 5% that was set beforehand, as do its trends."], "members": [{"member": "Ru(CO)2", "ωB97M-V": 7.45, "PBE0-D3(BJ)": 7.56, "r²SCAN-D4": 7.63, "B2GP-PLYP-D3(BJ)": 7.89, "CCSD(T)": 7.74}, {"member": "Ru(acac)(CO)2", "ωB97M-V": 8.36, "PBE0-D3(BJ)": 8.2, "r²SCAN-D4": 8.12, "B2GP-PLYP-D3(BJ)": 8.36}, {"member": "Ru(acac)2(CO)2", "ωB97M-V": 7.94, "PBE0-D3(BJ)": 7.62, "r²SCAN-D4": 7.42, "B2GP-PLYP-D3(BJ)": 7.64}], "agreement": {"margin": 0.05, "all methods": {"on_each_member's_sign": {"agree": 3, "disagree": 0}, "on_each_pair's_order": {"agree": 2, "disagree": 1}}, "PBE0-D3(BJ) against ωB97M-V": {"on_each_member's_sign": {"agree": 3, "disagree": 0}, "on_each_pair's_order": {"agree": 3, "disagree": 0}, "mean_difference": -0.123, "mean_absolute_difference_as_percent_of_the_mean_size": 2.5, "mean_absolute_difference_in_changes_between_members_as_percent_of_their_mean_size": 47.3}, "r²SCAN-D4 against ωB97M-V": {"on_each_member's_sign": {"agree": 3, "disagree": 0}, "on_each_pair's_order": {"agree": 2, "disagree": 1}, "mean_difference": -0.193, "mean_absolute_difference_as_percent_of_the_mean_size": 4.0, "mean_absolute_difference_in_changes_between_members_as_percent_of_their_mean_size": 76.9}, "B2GP-PLYP-D3(BJ) against ωB97M-V": {"on_each_member's_sign": {"agree": 3, "disagree": 0}, "on_each_pair's_order": {"agree": 2, "disagree": 1}, "mean_difference": 0.0467, "mean_absolute_difference_as_percent_of_the_mean_size": 3.1, "mean_absolute_difference_in_changes_between_members_as_percent_of_their_mean_size": 81.3}}}, {"quantity": "the adiabatic ionisation energy, in eV", "methods_and_checks": ["Single points in PySCF, in a triple-zeta basis with diffuse functions (quadruple zeta for CCSD(T)), on ωB97X-D3(BJ) structures, with a shared spin–orbit shift and, unless the value is vertical, zero-point energy. A member may never have been made. Each ion has the lowest form that any start reached. Other isomers weren't searched for, and may lie lower. The check that follows covers only the members that are marked as within it. On 23 measured adiabatic ionisation energies of transition metals' compounds (small oxides, carbonyls, Cp compounds and three monofluorides), ωB97M-V is off by a mean of 0.22 eV (2.9%), which passes the limit of 5% that was set beforehand, as do its trends."], "members": [{"member": "Ru(CO)2", "note": "ωB97M-V is 0.42 eV from CCSD(T) for this value, so the main value is unsure.", "ωB97M-V": 7.21, "PBE0-D3(BJ)": 7.44, "r²SCAN-D4": 7.6, "B2GP-PLYP-D3(BJ)": 7.82, "CCSD(T)": 7.63}, {"member": "Ru(acac)(CO)2", "ωB97M-V": 7.49, "PBE0-D3(BJ)": 7.55, "r²SCAN-D4": 7.53, "B2GP-PLYP-D3(BJ)": 7.71}, {"member": "Ru(acac)2(CO)2", "ωB97M-V": 7.38, "PBE0-D3(BJ)": 7.3, "r²SCAN-D4": 7.25, "B2GP-PLYP-D3(BJ)": 7.53}], "agreement": {"margin": 0.05, "all methods": {"on_each_member's_sign": {"agree": 3, "disagree": 0}, "on_each_pair's_order": {"agree": 1, "disagree": 2}}, "PBE0-D3(BJ) against ωB97M-V": {"on_each_member's_sign": {"agree": 3, "disagree": 0}, "on_each_pair's_order": {"agree": 2, "disagree": 1}, "mean_difference": 0.07, "mean_absolute_difference_as_percent_of_the_mean_size": 1.7, "mean_absolute_difference_in_changes_between_members_as_percent_of_their_mean_size": 110.7}, "r²SCAN-D4 against ωB97M-V": {"on_each_member's_sign": {"agree": 3, "disagree": 0}, "on_each_pair's_order": {"agree": 1, "disagree": 2}, "mean_difference": 0.1, "mean_absolute_difference_as_percent_of_the_mean_size": 2.5, "mean_absolute_difference_in_changes_between_members_as_percent_of_their_mean_size": 185.7}, "B2GP-PLYP-D3(BJ) against ωB97M-V": {"on_each_member's_sign": {"agree": 3, "disagree": 0}, "on_each_pair's_order": {"agree": 1, "disagree": 2}, "mean_difference": 0.327, "mean_absolute_difference_as_percent_of_the_mean_size": 4.4, "mean_absolute_difference_in_changes_between_members_as_percent_of_their_mean_size": 164.3}}}, {"quantity": "the adiabatic electron affinity, in eV", "methods_and_checks": ["Single points in PySCF, in a triple-zeta basis with diffuse functions (quadruple zeta for CCSD(T)), on ωB97X-D3(BJ) structures, with a shared spin–orbit shift and, unless the value is vertical, zero-point energy. A member may never have been made. Each ion has the lowest form that any start reached. Other isomers weren't searched for, and may lie lower. The check that follows covers only the members that are marked as within it. On 36 measured adiabatic electron affinities of transition metals' compounds (mostly oxides and carbonyls, with only two halides), ωB97M-V is off by a mean of 0.20 eV (9.8%), which passes the limit of 12% that was set beforehand, as do its trends."], "members": [{"member": "Ru(CO)2", "ωB97M-V": 1.18, "PBE0-D3(BJ)": 1.37, "r²SCAN-D4": 1.5, "B2GP-PLYP-D3(BJ)": 1.38, "CCSD(T)": 1.32}, {"member": "Ru(acac)(CO)2", "ωB97M-V": 1.74, "PBE0-D3(BJ)": 1.83, "r²SCAN-D4": 1.99, "B2GP-PLYP-D3(BJ)": 2.39}, {"member": "Ru(acac)2(CO)2", "ωB97M-V": 0.75, "PBE0-D3(BJ)": 0.82, "r²SCAN-D4": 0.82, "B2GP-PLYP-D3(BJ)": 0.97}], "agreement": {"margin": 0.05, "all methods": {"on_each_member's_sign": {"agree": 3, "disagree": 0}, "on_each_pair's_order": {"agree": 3, "disagree": 0}}, "PBE0-D3(BJ) against ωB97M-V": {"on_each_member's_sign": {"agree": 3, "disagree": 0}, "on_each_pair's_order": {"agree": 3, "disagree": 0}, "mean_difference": 0.117, "mean_absolute_difference_as_percent_of_the_mean_size": 9.5, "mean_absolute_difference_in_changes_between_members_as_percent_of_their_mean_size": 12.1}, "r²SCAN-D4 against ωB97M-V": {"on_each_member's_sign": {"agree": 3, "disagree": 0}, "on_each_pair's_order": {"agree": 3, "disagree": 0}, "mean_difference": 0.213, "mean_absolute_difference_as_percent_of_the_mean_size": 17.4, "mean_absolute_difference_in_changes_between_members_as_percent_of_their_mean_size": 25.3}, "B2GP-PLYP-D3(BJ) against ωB97M-V": {"on_each_member's_sign": {"agree": 3, "disagree": 0}, "on_each_pair's_order": {"agree": 3, "disagree": 0}, "mean_difference": 0.357, "mean_absolute_difference_as_percent_of_the_mean_size": 29.2, "mean_absolute_difference_in_changes_between_members_as_percent_of_their_mean_size": 45.5}}}, {"quantity": "the peak of the total cross section for ionisation by electrons, in Å²", "methods_and_checks": ["The binary-encounter-Bethe (BEB) model, on PySCF's Hartree–Fock orbitals with its threshold moved to DFT's ionisation energy, or on G₀W₀'s levels from ωB97X-D3(BJ). Both have core potentials beyond Ne. On 1 measured peak cross section of a transition metal's compound, BEB on Hartree–Fock's levels is off by 0.30 Å² (2.0%), but that is too few to judge."], "members": [{"member": "Ru(CO)2", "BEB on Hartree–Fock's levels": 11.6, "BEB on G₀W₀'s levels": 13.5}, {"member": "Ru(acac)(CO)2", "BEB on Hartree–Fock's levels": 23.5, "BEB on G₀W₀'s levels": 28.0}, {"member": "Ru(acac)2(CO)2", "BEB on Hartree–Fock's levels": 37.0, "BEB on G₀W₀'s levels": 44.6}], "agreement": {"BEB on G₀W₀'s levels against BEB on Hartree–Fock's levels": {"on_each_member's_sign": {"agree": 3, "disagree": 0}, "on_each_pair's_order": {"agree": 3, "disagree": 0}, "mean_difference": 4.67, "mean_absolute_difference_as_percent_of_the_mean_size": 19.4, "mean_absolute_difference_in_changes_between_members_as_percent_of_their_mean_size": 22.4}}}, {"quantity": "the mean static electronic polarisability, in Å³", "methods_and_checks": ["ωB97M-V without its VV10 term, in PySCF, with all electrons in x2c-TZVPPall and diffuse functions. The polarisability is the electronic part alone, from the dipole in small static fields. The check that follows covers only the members that are marked as within it. On 16 measured polarisabilities (of hydrides, halides, three metallocenes and OsO4), ωB97M-V is off by a mean of 0.31 Å³ (3.6%), which passes the limit of 6% that was set beforehand, as do its trends."], "members": [{"member": "Ru(CO)2", "ωB97M-V": 10.3}, {"member": "Ru(acac)(CO)2", "ωB97M-V": 20.5}, {"member": "Ru(acac)2(CO)2", "ωB97M-V": 30.7}]}]}